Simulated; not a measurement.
{"formula": "Cu2GaAlTe4", "space_group": "I-42m", "property": "band gap", "method": {"name": "HSE06, without phonons or spin–orbit coupling, but for the values that name the coupling", "program": "dft", "known_error": "In our tests on 80 compounds of Cu or Ag, HSE06 missed the measured gap by 0.35 eV on average, and was usually too narrow."}, "notes": ["The change that spin–orbit coupling makes to the gap is from HSE06 made self-consistent with it.", "Coordinates of k are in the reciprocal axes of the conventional cell."], "values": {"band_gap_eV": 1.07, "gap_type": "indirect", "valence_top_at": "Γ", "conduction_bottom_at": "zone-boundary point k = (0.5, 0.5, 0)", "least_direct_gap_eV": 1.17, "least_direct_gap_at": "Γ", "band_gap_with_spin_orbit_eV": 0.85, "least_direct_gap_with_spin_orbit_eV": 0.94}, "measured": ["Measured on AlGa(CuTe2)2 (alloy, I-42d): band gap 1.65 eV (film, optical absorption).", "Measured on AlGa(CuTe2)2 (alloy, I-42d): band gap 1.42 eV (nanostructure).", "Measured on AlGa(CuTe2)2 (alloy, I-42d): band gap 1.45 eV (nanostructure)."], "structure": {"cell": {"a": 5.981, "c": 12.055}, "sites": [["Cu", "4d", 0, 0.5, 0.25], ["Ga", "2a", 0, 0, 0], ["Al", "2b", 0, 0, 0.5], ["Te", "8i", 0.2496, 0.2496, 0.3683]], "relaxed_in": "r²SCAN+rVV10", "starting_structure": "a calculated one from the Alexandria database"}, "ground_state": {"method": "r²SCAN+rVV10", "program": "dft", "energy_above_hull_meV_per_atom": 9, "band_gap_eV": 0.52, "band_gap_with_spin_orbit_eV": 0.36, "magnetic_order": "none"}, "run_times": {"this_property": ["HSE06 single point with band energies, 2 runs (8 atoms): 16 s (16 k-points, bands at 1 k-point) and 35 s (75 k-points, bands at 2 k-points) on 16 vCPUs (AMD EPYC).", "HSE06+SOC single point with band energies (8 atoms, 16 k-points, bands at 1 k-point): 1.7 min on 16 vCPUs (AMD EPYC).", "Together these used 41 vCPU-minutes."]}}